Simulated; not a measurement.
{"formula": "MgGe2O5", "space_group": "P-1", "property": "barrier to an ion's migration", "of": {"ion": "Mg", "charge": 2, "mechanism": "vacancy", "path": "the easiest"}, "method": {"name": "r²SCAN in a supercell, on paths from nudged elastic bands in the learned potential PET-MAD", "program": "The DFT code, with UPET 0.3.1 and ASE 3.30 for the paths", "known_error": "For doubly charged ions in crystals without moments we have compared only four barriers with measurements, which plain r²SCAN missed by 0.1 to 0.3 eV, three of them too low."}, "notes": ["The barrier is the least energy, above the lowest form of one isolated vacancy, at which the hops that were found join into an endless path. The energy to make the vacancy, its binding to other defects, and zero-point motion are left out.", "The supercell has 64 atoms and repeats every 8.7 Å, with the crystal's lattice held. The vacancy is made by removing Mg²⁺, against a uniform background charge, so no polaron goes with it.", "The potential's own figures and the size corrections come from structures that the learned potential PET-MAD relaxed and DFT didn't. The potential was trained on r²SCAN, and has no notion of charge.", "Each energy has its own size correction, for the strain between the defect and its periodic copies, which the potential finds in a cell of 320 atoms. By a sum over point charges, the charge's interaction with its copies makes the barrier too high by about 1.5 eV divided by the static permittivity, which wasn't calculated.", "The search follows a limited number of forms and hops, and can miss a lower path.", "Fixed settings of the search for hops, unless a run says otherwise: BFGS relaxes the defect's forms to 0.015 eV/Å or for 150 steps, whichever comes first. Each hop is first relaxed halfway along, in up to 5 of the roomiest ways past the atoms in between. Only hops that may bear on a barrier, and a few more, get a band, by one of those ways. Another way gets one only if its middle lies below that band's top, so a lower way can be missed. A band starts with 5 to 9 images between its ends, and has springs of 1 eV/Å² and the improved tangent. FIRE moves it to 0.3 eV/Å or for 25 steps, and then, with its top image climbing and looser limits for the others, to 0.04 eV/Å or for 80 steps. A band that passes a resting place is split there. A top image that hasn't settled is then moved on its own, by BFGS. A hop is given up if its ends relax to other places, if over 0.12 eV/Å is left on its top image, or if an atom jumps over 2.2 Å between images. In a larger cell BFGS relaxes each form and saddle to 0.01 eV/Å or for 110 steps, with a saddle kept from moving along its unstable mode, or along its band if none is found. It counts as lost there if its fastest atom's distance to one of its 4 nearest neighbours changes by over 0.3 Å. Any band still running 120 minutes into the search is stopped, and so is any relaxation at 180 minutes.", "Fixed settings of the denser bands in PET-MAD: up to 12 hops that still have no saddle, and may decide the easiest path or the barrier that was asked for, get such bands from two starts, and keep the lower. Those have 7 to 35 images between their ends, whatever number the run has set, and springs of 5 eV/Å². FIRE moves them whole for up to 250 steps, and only then do their top images climb, by BFGS. They are given up 220 minutes into the search, and in this potential the search's other two limits on time are 180 minutes longer than usual.", "Fixed settings of DFT's correction of a hop: it takes up to 10 quasi-Newton steps, which start from the potential's force constants and move no atom over 0.2 Å. They end once the next is predicted to change the energy by under 0.02 eV, or 0.06 after the last that is allowed, and that change is added. A saddle whose first forces reach 0.15 eV/Å (rms) is also tested by a step off it, if any step is left.", "The remaining notes are on the crystal's structure and ground state.", "The gap in r²SCAN is typically 20 to 30% too narrow, by our tests."], "caution": "The crystal's structure or ground state is in some doubt; see the notes after the results.", "structure": {"cell": {"a": 5.081, "b": 5.491, "c": 6.727, "alpha": 105.87, "beta": 97.64, "gamma": 111.55}, "sites": [["Mg", "2i", 0.3628, 0.7321, 0.2604], ["Ge", "1a", 0, 0, 0], ["Ge", "1b", 0, 0, 0.5], ["Ge", "2i", 0.3083, 0.678, 0.7593], ["O", "2i", 0.0087, 0.356, 0.1507], ["O", "2i", 0.1215, 0.9542, 0.2504], ["O", "2i", 0.2847, 0.8559, 0.5776], ["O", "2i", 0.3122, 0.359, 0.6218], ["O", "2i", 0.408, 0.1965, 0.0045]], "relaxed_in": "r²SCAN", "starting_structure": "a guess, made by putting other elements into another crystal's structure, and relaxing or resizing it with learned potentials"}, "values": {"barrier_eV": 2.56, "path_crosses_the_crystal": "along [111]", "hops_calculated_in_DFT": [{"between": "two Mg sites", "length_Å": 3.41, "saddle_above_the_lowest_form_eV": 2.31}, {"between": "two Mg sites", "length_Å": 4.14, "saddle_above_the_lowest_form_eV": 2.56}, {"between": "two Mg sites", "length_Å": 4.44, "saddle_above_the_lowest_form_eV": 2.58}], "neighbours_of_the_moving_ion": {"at_the_limiting_saddle": "2 O at 1.81 Å", "nearest_other_atom_there": "O at 2.17 Å", "nearest_O_there_had_they_not_moved": "1.45 Å", "nearest_O_when_it_is_on_its_lattice_site": "6 at 2.02 to 2.30 Å"}, "size_correction_in_the_barrier_eV": -0.32, "by_the_learned_potential_alone": {"barrier_eV": 2.49, "energies_along_the_limiting_hop_without_size_correction_eV": [0.0, 0.4, 1.32, 2.35, 2.81, 2.34, 1.31, 0.39, 0.01], "limiting_hop_bows_by_Å": 0.3}}, "ground_state": {"method": "r²SCAN", "program": "dft", "energy_above_hull_meV_per_atom": 33, "magnetic_order": "none"}, "notes_on_the_results": {"notes": ["On the potential's vacancy and saddle, r²SCAN found forces of 0.19 eV/Å (rms). Relaxing them in r²SCAN moved atoms by up to 0.03 Å. That took 1 step for the vacancy and 1 step for the saddle.", "Of 11 candidate hops, the potential has a finished band for 9. The search dropped 1 of the 11 beforehand, for lying over about 5 eV halfway or for sliding to another resting place. With no correction for the cell's size, it has the limiting hop's top at 2.81 eV. The lowest hops that this calculation left to the potential are one of 4.97 Å along [1 −2 2], with its top at 3.52 eV; one of 5.08 Å along a, at 3.72 eV; one of 5.59 Å, at 4.64 eV. Those with no finished band include one of 6.02 Å, whose roughly relaxed middle lies at 4.83 eV.", "By the potential alone, on structures that it relaxed and with its size corrections, joining hops into one network in the (0 1 −1) plane takes 0.02 eV more than its own easiest path.", "Joining hops into one network in all three directions takes 3.40 eV, by a calculation that rests partly on structures which only the potential relaxed.", "In the supercell the potential has 2.81 eV for the saddle that limits its own easiest path, and on the same structures, with no atom moved, a second potential, PET-OMat, has 2.83 eV.", "The remaining notes are on the crystal's structure and ground state.", "Learned potentials relaxed some other structures of this formula and put them higher, and DFT didn't calculate them, so one may still be lower."]}, "run_times": {"this_property": ["The learned potential PET-MAD, relaxations and nudged elastic bands for a vacancy's hops, then single points of the smaller cell in PET-OMat (63 atoms, at least 9 paths, minima and saddles relaxed again with 319 atoms): 18 min on 16 vCPUs (AMD EPYC).", "The learned potential PET-MAD, finite-difference Hessian to precondition DFT's steps, 4 runs (63 atoms): 46 to 68 s each on 4 vCPUs (AMD EPYC), summing to 4.1 min.", "r²SCAN single point, 11 runs (63 atoms, 1 k-point, charged cell): 10 to 18 s each on 4 vCPUs, summing to 2.5 min.", "Together these used 5.3 vCPU-hours."]}}